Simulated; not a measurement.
{"formula": "PbEu2SnTe4", "space_group": "P4/mmm", "property": "effective masses", "method": {"name": "r²SCAN+rVV10 without spin–orbit coupling or phonons, as the bare bands' conductivity masses, averaged over each edge's carriers at 300 K", "program": "The DFT code and BoltzTraP2 26.3.1", "known_error": "We have no test on magnets or on bands as narrow as its holes', whose masses depend strongly on the functional, and whose real carriers often hop as small polarons."}, "notes": ["A carrier's mass is the harmonic mean over directions.", "The distance to the next band is the least at one k-point, among the states within 0.1 eV of the edge.", "The masses are averaged over magnetic domains.", "The moments are held in their order, which a real crystal may have lost at 300 K. Another order, even of nearly the same energy, can halve or double a heavy mass.", "Values are capped at 50 mₑ. A heavier mass is only rough, and the interpolation's noise can make it far too light.", "r²SCAN+rVV10 puts europium's filled 4f states too high, so the holes here may be theirs where a real crystal's aren't.", "The remaining notes are on the crystal's structure and ground state.", "r²SCAN can make the volume of a compound of divalent Eu 5% too small.", "r²SCAN puts europium's filled 4f states too high, so the real gap may be much wider than r²SCAN's.", "With spin–orbit coupling a gap in r²SCAN+rVV10 is usually too narrow, so it needn't be nearer the real one than the gap without.", "r²SCAN+rVV10 can choose the wrong magnetic order, or give one to a crystal that really has none."], "caution": "Some of these results are doubtful; see the notes after them.", "values": {"electron_mass_mₑ": 0.28, "electron_masses_by_direction_mₑ": {"in the ab plane": 0.21, "along c": 0.86}, "electron_density_of_states_mass_mₑ": 0.64, "effective_density_of_conduction_states_at_300_K_per_cm3": 1.3e+19, "distance_to_the_next_conduction_band_of_its_spin_eV": 0.01, "hole_mass_mₑ": 7.4, "hole_masses_by_direction_mₑ": {"in the ab plane": 5.1, "along c": "over 50"}, "hole_density_of_states_mass_mₑ": 7.8, "effective_density_of_valence_states_at_300_K_per_cm3": 5.5e+20, "distance_to_the_next_valence_band_of_its_spin_eV": 0.0}, "structure": {"cell": {"a": 4.58, "c": 12.985}, "sites": [["Pb", "1a", 0, 0, 0], ["Eu", "2h", 0.5, 0.5, 0.2504], ["Sn", "1b", 0, 0, 0.5], ["Te", "1c", 0.5, 0.5, 0], ["Te", "1d", 0.5, 0.5, 0.5], ["Te", "2g", 0, 0, 0.253]], "relaxed_in": "r²SCAN+rVV10", "starting_structure": "a calculated one, made by putting other elements into a structure from the Materials Project or the Crystallography Open Database and relaxing it with the learned potential PET-OMat"}, "ground_state": {"method": "r²SCAN+rVV10", "program": "dft", "energy_above_hull_meV_per_atom": 12, "magnetic_order": "antiferromagnetic"}, "notes_on_the_results": {"notes": ["Spin–orbit coupling, which is left out, takes much of r²SCAN+rVV10's gap, so the real masses may be far from these, and even several times lighter.", "Holes: 5.09 mₑ in the ab plane and 90 along c, with a harmonic mean of 7.43. Their density-of-states mass, with all bands and valleys, is 7.79 mₑ. At the edge's own wavevector, the next band of its spin lies 0.02 eV lower. Among the states within 0.1 eV of the edge, that vertical distance falls to zero.", "The gap of these bands, 0.17 eV, is well under HSE06's, 0.89, so a light band's mass is probably too light.", "The magnetic cell is twice as large as the crystal's primitive cell. That folds the bands, so the next band can be the same one, brought from another wavevector."]}, "run_times": {"this_property": ["r²SCAN+rVV10 single point with band energies, 6 runs (16 atoms, 192 k-points, spin-polarised): from 36 s (bands at 30 k-points) to 2.2 min (bands at 320 k-points) on 16 vCPUs, summing to 9.3 min.", "BoltzTraP2, band interpolation and Boltzmann transport (16 atoms, 40 bands, 689 irreducible k-points): 26 s on 4 vCPUs (Intel Xeon).", "Together these used 2.5 vCPU-hours."]}}